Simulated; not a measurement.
{"property": "adsorption energy beyond DFT", "adsorbate": "SiMe3(NMe2)", "adsorbate_name": "(dimethylamino)trimethylsilane", "adsorbate_formula": "C5H15NSi", "surface": "bare Ru(0001)", "series": ["Adsorption of trimethylsilyl compounds, Me3SiX, on bare Ru(0001), changing the group X", "Adsorption of SiMe3(NMe2) on the close-packed faces of bare metals, changing the metal", "Adsorption of SiMe3(NMe2) on the metals, nitrides and oxides that meet in selective deposition, changing the surface", "Adsorption of SiMe3(NMe2) on Ru(0001), changing how the surface is ended"], "definition": "The energy of the slab with one adsorbate, less those of the relaxed clean slab and the free adsorbate, so that a negative one means binding. It has no zero-point, thermal or spin–orbit term.", "slab": "The slab was cut from the bulk crystal, with 4 atomic layers. The lowest 2 are held at the bulk's places. Its cell has 64 Ru, and one adsorbate on one side, which is 0.99 per nm².", "structures": "A value beyond DFT is from single points on r²SCAN+rVV10's lattice and structures, and not at its own minimum. The structure with the adsorbate is the lowest found in which it stays whole, from poses that learned potentials proposed. Its N is bonded to 1 Ru of the surface.", "methods": {"RPA": "Exact exchange and the RPA's correlation on PBEsol's orbitals, with PAW, cutoffs of 570 eV for the orbitals and 200 eV for the response, and the DFT code's own corrections for that cutoff and for the mesh. It takes the whole slab, without spin, in a cell 26 Å high, with a shifted 2×2 mesh, and the free adsorbate in a box. The slab has Fermi–Dirac smearing of 0.1 eV.", "the functionals": "Plane-wave PAW DFT, with a dipole correction and Gaussian smearing of 0.2 eV, extrapolated to none. r²SCAN+rVV10 relaxed the slabs at a cutoff of 570 eV with a shifted 2×2 mesh, and their energies are single points with a shifted 3×3 mesh. rev-vdW-DF2 and vdW-DF2 each relaxed the lowest structure and its references again, with no search of its own (so a looser form may be lower in it) and with the slab scaled to its own lattice, at 510 eV (570 for vdW-DF2). The free adsorbate is in a box, at Γ with 0.01 eV of smearing, relaxed from a conformer that the learned potential OrbMol chose. The DFT code's cutoffs are the middle of a smooth edge, and its single points have its search for lower electronic states. The slab's runs have no spin."}, "known_errors": {"beyond DFT": "This sort of face and adsorbate is unchecked against measurements. Against 16 measured energies of NH₃ and small organic molecules on Cu, Ag, Au and Pt, RPA erred by 0.12 eV (18%) on average, and missed our marks for changes between like cases; r²SCAN+rVV10 erred by 0.22 eV (31%) in the same cases. In tests of convergence alone, a finer mesh or a higher response cutoff moved the RPA by 0.01 eV (1%) on average.", "the functionals": "Against 16 measured energies of NH₃ and small organic molecules on Cu, Ag, Au and Pt, r²SCAN+rVV10 failed our check. It missed them by 0.22 eV on average (31% of their mean), always binding too strongly, and changes between like cases by 0.22 eV (42%). The other methods' errors in the energies were 11% in rev-vdW-DF2, 34% in vdW-DF2 and 55% in RPBE (4 cases). None of those adsorbates had Si. Against the RPA on its own structures, on Cu, Ru, Mo and TiN, r²SCAN+rVV10 bound molecules more strongly by 0.42 eV on average (44%, in 38 cases), and atoms and radicals by 0.45 eV (12%, in 17). rev-vdW-DF2 did so by 21% and 13%. In 70 random cases, two searches that were at least as thorough as this one differed by over 0.05 eV in five (by up to 1.2 eV, or about 50%), and in a sixth only one of them found a minimum with the molecule whole. So a lower structure is missed in a few per cent or more. In 25 cases, 1.3 to 2 times the area moved the energy by 0.02 eV on average (1%), and 0.19 at most. On ten metallic faces two more held layers moved CO's and O's energies by 0.06 eV on average (2%), and by 0.13 at most."}, "adsorption_energy_eV": {"RPA": -0.88, "r²SCAN+rVV10": -1.45, "rev-vdW-DF2": -1.15, "vdW-DF2": -0.71}, "agreement": "All the methods agree on the sign.", "structure": {"about": "In Å, from the slab's nearest atom, with z along the outward normal.", "cell_ang": [[10.788, 0.0, 0.0], [-5.394, 9.343, 0.0], [0.0, 0.0, 27.0]], "adsorbate": ["Si -1.28 -1.12 3.40", "C 0.17 -0.09 2.88", "H -0.07 0.59 2.03", "H 0.42 0.62 3.68", "H 1.07 -0.66 2.65", "C -2.89 -0.21 3.31", "H -2.75 0.81 3.67", "H -3.66 -0.68 3.93", "H -3.32 -0.13 2.29", "C -0.99 -1.59 5.19", "H -1.70 -2.33 5.58", "H -1.10 -0.69 5.80", "H 0.02 -1.97 5.36", "C -2.61 -3.38 2.80", "N -1.37 -2.65 2.42", "C -0.24 -3.53 2.79", "H -3.50 -2.81 2.51", "H -2.64 -3.58 3.88", "H -2.64 -4.35 2.29", "H 0.72 -3.04 2.58", "H -0.29 -4.47 2.21", "H -0.28 -3.81 3.85"], "nearest_atoms_of_the_slab": ["Ru 0.00 0.00 0.00", "Ru 0.00 -4.71 -0.03", "Ru -2.73 -4.71 -0.03", "Ru -1.36 -2.36 0.09", "Ru -2.73 0.00 -0.02", "Ru -4.09 -2.35 -0.04", "Ru 1.37 -2.35 -0.04", "Ru -1.37 2.34 -0.03", "Ru 1.34 2.34 -0.03", "Ru -5.42 -0.02 -0.03", "Ru 2.70 -0.01 -0.03", "Ru -4.05 2.32 -0.02", "Ru -1.36 -7.03 -0.02", "Ru -5.42 -4.69 -0.03", "Ru 2.69 -4.69 -0.03"]}, "run_times": ["the RPA on PBEsol's orbitals, in the DFT code (86 atoms): 263 s on one H100.", "the RPA on PBEsol's orbitals, in the DFT code (64 atoms): 206 s on one H200.", "the RPA on PBEsol's orbitals, for the free adsorbate, in the DFT code (22 atoms): 42 s on one H200."]}